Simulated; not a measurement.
{"material": "amorphous InGaZnO₄", "defect": "La in place of In", "method": "These results are calculated by density functional theory, in the hybrid HSE06 unless a key names another functional. The film is modelled by 6 periodic cells, with no surface, which were chosen from 8 for a low energy and a wide gap. First the learned potential PET-MAD-S 1.6 quenched them from the melt at about 60 K/ps, with springs to keep hot anions from pairing. r²SCAN then aged each by keeping whichever of over 100 local disturbances lowered it, and r²SCAN+rVV10 relaxed it to zero stress. Plain r²SCAN then relaxed its atoms once more. Each site is a random In atom of a cell. The film only relaxes about the defect, and isn't melted or annealed with it, so an impurity that was there during growth may be bonded otherwise. Our plane-wave PAW DFT code relaxed each charge at fixed volume and spin, first in r²SCAN (500 eV) from distorted starts and from the neighbouring charges' structures, and then in HSE06 (450 eV) from the best of those, at the k-point (¼, ¼, ¼), with Γ too for the band edges. Spin–orbit coupling and zero-point motion are left out. Charged cells have Kumagai and Oba's correction, and vertical levels that of Gake et al., both in our own code, with the film's dielectric constants from perturbation theory in r²SCAN, at Γ in one to three of its cells.", "known_error": "In our tests, mostly on vacancies, H and main-group guests in oxides and nitrides, a site's thermodynamic level in HSE06 moved by 0.05 eV in VASP at the same structures (root mean square), by 0.2 in a cell four times as large, and by 0.2 with 60% more starts, which moved a mean of six sites by 0.1. Most hardly moved, and a few by 1 eV or more. Those starts moved HSE06's vertical levels by 0.4 eV, and formation energies in both HSE06 and r²SCAN by 0.2, apart from two sites in Si₃N₄. Where we compared them, HSE06's gaps of such cells lay from about 1.5 eV under measured ones (SiO₂ and AlN) to about 1 over (Nb₂O₅), so whether a level near an edge is in a real film's gap isn't settled.", "check_against_measurements": "In HSE06, eleven vertical levels in amorphous oxides were 0.9 eV from measured absorption, photoemission and detrapping energies (root mean square), which misses our bar of 0.6, though an absorption also has the attraction that these leave out. The error in a change was 1.2 eV, against 2.1 for predicting none. HSE06's thermodynamic levels in two silicate glasses failed against redox potentials in melts: under 80% of pairs were in order, and changes were worse than predicting none. A melt compensates each charge and these cells don't, and the errors follow the defect's charge, by about 1 eV for each unit.", "definitions": "A level is the Fermi level at which two relaxed charges are equal in energy, whatever barrier lies between them. A vertical level keeps the atoms of its first charge, and has no attraction between electron and hole. Each method's edges are its own highest filled and lowest empty levels of the same cell with nothing added. They can be tail states, and they and the film's own traps can lie on the miscoordinated atoms that a fast quench leaves. U is the level at which a charge gains an electron less that at which it loses one. It is given only at sites where every carrier is on or beside the defect, and the spin on the La changes in both steps with no bond between anions made or broken, so its mean needn't be the difference of the mean levels. A carrier counts as spread if under about half of it lies in a sphere of 15 atoms' volume. So small a cell can't hold a shallow, hydrogen-like state. A state with no unpaired electron is spin-restricted. Each method has its own state of each charge, which is the lowest that it found, except that one with a spread carrier has to be 0.7 eV lower to count, and one with a carrier trapped elsewhere 0.5 eV. Charges that weren't tried can be lower, as the film itself can trap further carriers. A bond is any contact within 0.45 Å of the covalent radii's sum that no third atom bridges at over 80°. Formation energies have the Fermi level at the method's own valence edge, and exchange atoms with double hcp La and tetragonal In. They leave out what the glass itself gained, where undoing the defect shows a gain. If the La held all the change, its formal valence would be the charge plus 3. An atom's spin or share is that in its Voronoi cell.", "charges_tried": ["+1", "0", "−1"], "site": "4 of 6", "place_angstrom": [2.72, 9.09, 8.07], "bonds_of_the_In_that_was_there_in_r2scan": "O at 2.08, O at 2.08, O at 2.18, O at 2.20, O at 2.23 Å", "the_host_cells_atoms_by_number_of_bonds_in_r2scan": {"Ga": {"4": 9, "5": 5, "6": 1}, "In": {"5": 5, "6": 10}, "O": {"3": 24, "4": 36}, "Zn": {"4": 11, "5": 4}}, "structure_before_relaxing_made_from_the_r2scan_host": {"lattice_angstrom": [[10.903, -0.011, -0.027], [-0.012, 10.698, -0.102], [-0.027, -0.1, 10.955]], "positions_angstrom": {"Ga1": [5.69, 5.49, 4.15], "Ga2": [9.83, 1.01, 4.79], "Ga3": [9.52, 4.23, 11.1], "Ga4": [4.11, -0.54, 3.29], "Ga5": [3.78, 9.61, 0.17], "Ga6": [2.34, 6.7, 9.95], "Ga7": [9.78, 8.36, 5.24], "Ga8": [8.16, 7.44, -0.08], "Ga9": [10.02, 4.22, 5.88], "Ga10": [1.46, 1.82, 6.13], "Ga11": [1.55, 4.39, 7.52], "Ga12": [-0.01, 6.71, 0.47], "Ga13": [7.14, 2.9, 5.71], "Ga14": [5.01, 8.21, 5.47], "Ga15": [5.27, 1.11, 8.09], "In16": [8.59, 1.51, 8.51], "In17": [6.26, 4.55, 12.26], "In18": [7.21, 10.22, 10.59], "In19": [3.75, 6.66, 1.92], "In20": [1.58, 0.93, 1.96], "In21": [7.14, 10.53, 5.3], "In22": [9.68, 1.56, 0.81], "In23": [7.26, 4.57, 8.95], "In24": [11.16, 9.44, 10.3], "In25": [0.88, 8.36, 2.6], "In26": [9.12, 5.59, 3.28], "In27": [4.13, 5.8, 7.1], "In28": [4.2, 4.17, -1.23], "In29": [3.87, 2.98, 3.33], "O30": [9.85, 7.59, 10.16], "O31": [3.21, 2.49, 10.66], "O32": [10.76, 5.06, 7.33], "O33": [8.02, 0.63, 1.49], "O34": [9.54, 3.87, 1.92], "O35": [7.96, 1.67, 4.49], "O36": [6.08, 3.6, 10.45], "O37": [9.01, 0.54, 6.68], "O38": [3.69, 0.23, 8.37], "O39": [5.23, 7.38, 3.78], "O40": [9.3, 10.7, 9.89], "O41": [10.69, 9.85, 1.39], "O42": [1.63, 2.57, 7.81], "O43": [3.7, 7.79, 6.78], "O44": [4.45, 4.93, 2.85], "O45": [3.91, 9.66, 4.97], "O46": [2.21, 10.51, 0.02], "O47": [7.72, 8.63, 1.25], "O48": [5.56, 3.63, 4.93], "O49": [2.52, 4.99, 6.0], "O50": [9.61, 8.48, 7.1], "O51": [2.04, 9.99, 3.12], "O52": [8.32, 4.37, 5.25], "O53": [5.74, 2.71, 2.07], "O54": [2.07, 6.73, 3.03], "O55": [0.3, 5.04, -0.19], "O56": [-0.04, 4.95, 4.36], "O57": [3.71, 8.11, 9.82], "O58": [3.05, 5.4, 11.16], "O59": [10.59, 1.43, 3.07], "O60": [8.25, 6.23, 7.98], "O61": [0.65, 8.06, 4.85], "O62": [8.11, 5.48, 10.88], "O63": [6.79, 0.59, 8.94], "O64": [1.24, 7.59, 8.7], "O65": [5.65, 6.68, 0.85], "O66": [0.68, 2.01, 0.3], "O67": [3.73, 1.06, 2.41], "O68": [1.96, 3.17, 2.44], "O69": [5.79, 6.15, 5.9], "O70": [6.55, 8.85, 6.33], "O71": [7.79, 3.18, 7.49], "O72": [5.41, 5.67, 8.77], "O73": [10.7, 2.55, 5.58], "O74": [2.7, 5.26, 8.66], "O75": [1.02, 10.36, 8.58], "O76": [4.71, 2.93, 8.02], "O77": [8.9, 2.84, 10.13], "O78": [7.13, 5.43, 2.98], "O79": [0.73, 0.15, 5.84], "O80": [7.06, 8.27, 9.62], "O81": [9.15, 9.87, 4.26], "O82": [2.93, 2.13, 5.09], "O83": [6.08, 10.27, 3.39], "O84": [8.66, 7.05, 4.75], "O85": [10.09, 7.01, 2.05], "O86": [5.94, 1.32, 6.31], "O87": [4.17, 8.82, 1.79], "O88": [1.47, 7.77, 0.44], "O89": [5.23, 10.69, 0.02], "Zn90": [7.69, 8.19, 7.76], "Zn91": [10.29, 6.86, 8.16], "Zn92": [1.55, 6.1, 4.72], "Zn93": [0.2, 3.35, 3.21], "Zn94": [1.78, 3.77, 0.58], "Zn95": [10.51, 10.23, 7.29], "Zn96": [5.43, 7.18, 9.97], "Zn97": [4.33, 2.7, 6.2], "Zn98": [8.96, 9.74, 2.29], "Zn99": [1.98, 9.57, 5.04], "Zn100": [7.74, 6.07, 6.13], "Zn101": [6.83, 1.35, 2.84], "Zn102": [2.18, 1.23, 9.48], "Zn103": [4.72, 1.74, 0.7], "Zn104": [6.16, 8.3, 2.34], "La105": [2.72, 9.09, 8.07]}}, "gap_in_hse06_ev": 2.78, "gap_in_r2scan_ev": 1.63, "levels": [{"charges": "+1/0", "above_valence_edge_in_hse06_ev": 0.61, "below_conduction_edge_in_hse06_ev": 2.18, "above_valence_edge_in_r2scan_ev": -0.18, "notes_on_hse06": ["Here the spin changes on the atoms beside the La, and hardly on the La itself."]}, {"charges": "0/−1", "above_valence_edge_in_hse06_ev": null, "below_conduction_edge_in_hse06_ev": null, "notes_on_hse06": ["Here there is no value, as a carrier is spread over the cell at charge −1."]}], "vertical_levels": [{"from_charge": "+1", "to_charge": "0", "above_valence_edge_in_hse06_ev": 2.06, "below_conduction_edge_in_hse06_ev": 0.72}], "states_in_hse06": [{"charge": "+1", "unpaired_electrons": 1, "carriers": "on or beside the defect", "lowest_of_the_charges_tried_at_fermi_levels": "below 0.61 eV", "formation_energy_in_r2scan_ev": -4.67, "correction_included_in_hse06_ev": 0.22, "bonds_of_the_added_La": "O at 2.20, O at 2.29, O at 2.41, O at 2.57, O at 2.64, O at 2.72, O at 2.87 Å", "atoms_with_most_spin": [{"atom": "O64", "spin": 0.89, "from_the_added_atom_angstrom": 2.7, "bonds": "Ga at 1.98, Zn at 2.11, La at 2.72 Å"}], "other_minima": [{"uncorrected_energy_over_this_in_hse06_ev": 0.1, "unpaired_electrons": 1}, {"uncorrected_energy_over_this_in_hse06_ev": 0.54, "unpaired_electrons": 1}], "unpaired_electrons_tried_in_either_method": [1], "starts": {"HSE06": 4, "r²SCAN": 13}, "largest_force_ev_per_angstrom": 0.022, "relaxed_positions_of_atoms_that_moved_over_0.15_angstrom": {"Ga2": [9.66, 1.09, 4.75], "Ga14": [5.05, 8.06, 5.43], "Ga15": [5.35, 1.45, 8.22], "In22": [9.61, 1.7, 0.86], "In24": [11.05, 9.6, 10.46], "In27": [4.25, 5.61, 7.07], "O38": [3.78, 0.59, 8.51], "O43": [3.77, 7.56, 6.67], "O63": [6.79, 0.79, 9.06], "O64": [1.24, 7.4, 8.55], "O75": [0.9, 10.29, 8.74], "O76": [4.72, 3.25, 7.91], "O79": [1.18, -0.03, 6.27], "Zn91": [10.16, 6.79, 8.11], "Zn99": [1.91, 9.49, 4.89], "Zn102": [2.09, 1.3, 9.61], "La105": [2.88, 9.39, 7.71]}}, {"charge": "0", "unpaired_electrons": 0, "lowest_of_the_charges_tried_at_fermi_levels": "above 0.61 eV", "formation_energy_in_r2scan_ev": -4.85, "bonds_of_the_added_La": "O at 2.22, O at 2.31, O at 2.47, O at 2.48, O at 2.55, O at 2.65, O at 3.07 Å", "unpaired_electrons_tried_in_either_method": [0], "starts": {"HSE06": 1, "r²SCAN": 7}, "largest_force_ev_per_angstrom": 0.029, "relaxed_positions_of_atoms_that_moved_over_0.15_angstrom": {"Ga2": [9.67, 1.1, 4.7], "Ga15": [5.28, 1.39, 8.18], "In27": [4.25, 5.68, 7.07], "O38": [3.73, 0.52, 8.48], "O43": [3.79, 7.62, 6.68], "O63": [6.73, 0.77, 9.05], "O69": [5.91, 6.04, 5.88], "O73": [10.72, 2.4, 5.62], "O75": [0.8, 10.56, 8.76], "O76": [4.72, 3.21, 7.92], "O79": [1.15, -0.03, 6.25], "Zn99": [1.95, 9.49, 4.9], "Zn102": [2.04, 1.33, 9.58], "La105": [2.71, 9.32, 7.81]}}, {"charge": "−1", "unpaired_electrons": 1, "carriers": "some spread over the cell", "bonds_of_the_added_La": "O at 2.22, O at 2.31, O at 2.46, O at 2.47, O at 2.55, O at 2.63, O at 3.07 Å", "atoms_with_most_spin": [{"atom": "In16", "spin": 0.04, "from_the_added_atom_angstrom": 5.9, "bonds": "O at 2.06, O at 2.11, O at 2.12, O at 2.13, O at 2.23 Å"}], "unpaired_electrons_tried_in_either_method": [1], "starts": {"HSE06": 2, "r²SCAN": 8}, "largest_force_ev_per_angstrom": 0.015, "relaxed_positions_of_atoms_that_moved_over_0.15_angstrom": {"Ga2": [9.67, 1.09, 4.71], "Ga15": [5.3, 1.38, 8.18], "In27": [4.25, 5.66, 7.07], "O38": [3.74, 0.51, 8.49], "O43": [3.78, 7.61, 6.68], "O63": [6.76, 0.76, 9.03], "O69": [5.91, 6.05, 5.88], "O73": [10.73, 2.4, 5.62], "O75": [0.81, 10.55, 8.76], "O76": [4.72, 3.19, 7.93], "O79": [1.17, -0.04, 6.26], "Zn99": [1.95, 9.48, 4.9], "Zn102": [2.04, 1.33, 9.58], "La105": [2.71, 9.32, 7.81]}}]}